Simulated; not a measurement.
{"formula": "MgCo5(P2O7)4", "space_group": "P-1", "property": "spontaneous polarisation and its reversal", "method": {"name": "the symmetry of the structure as r²SCAN+U (U = 2.3 eV on Co) relaxed it, within 0.03 Å", "program": "dft", "known_error": "A shallow polar well can be lost in this method, as that of SbSI, a real ferroelectric, was in our tests."}, "notes": ["The remaining notes are on the crystal's structure and ground state.", "In our tests on oxides, the gap in r²SCAN with a U missed measured ones by 0.5 eV on average, and was about as often too wide as too narrow.", "r²SCAN+U can choose the wrong magnetic order, or give one to a crystal that really has none."], "values": {"spontaneous_polarisation_μC_per_cm2": 0}, "structure": {"cell": {"a": 7.479, "b": 7.859, "c": 9.741, "alpha": 75.47, "beta": 87.68, "gamma": 88.77}, "sites": [["Mg", "1a", 0, 0, 0], ["Co", "1f", 0.5, 0, 0.5], ["Co", "2i", 0.2274, 0.6758, 0.5688], ["Co", "2i", 0.3004, 0.5897, 0.1187], ["P", "2i", 0.1084, 0.3584, 0.8003], ["P", "2i", 0.1656, 0.3069, 0.5149], ["P", "2i", 0.3339, 0.8943, 0.235], ["P", "2i", 0.4476, 0.7714, 0.8185], ["O", "2i", 0.0106, 0.2727, 0.4236], ["O", "2i", 0.0634, 0.549, 0.1619], ["O", "2i", 0.0653, 0.2864, 0.6648], ["O", "2i", 0.1548, 0.2035, 0.9175], ["O", "2i", 0.1631, 0.9389, 0.1606], ["O", "2i", 0.2321, 0.4963, 0.4639], ["O", "2i", 0.2519, 0.4955, 0.7483], ["O", "2i", 0.2949, 0.7347, 0.93], ["O", "2i", 0.3084, 0.1718, 0.5223], ["O", "2i", 0.3216, 0.8693, 0.3965], ["O", "2i", 0.3809, 0.8081, 0.6665], ["O", "2i", 0.4035, 0.3642, 0.1508], ["O", "2i", 0.4276, 0.7322, 0.2005], ["O", "2i", 0.4755, 0.0459, 0.1723]], "relaxed_in": "r²SCAN+U (U = 2.3 eV on Co)", "starting_structure": "a calculated one from the Materials Project"}, "ground_state": {"method": "r²SCAN+U", "program": "dft", "energy_above_hull_meV_per_atom": 80, "magnetic_order": "antiferromagnetic", "kind_of_order_is_decided_in_this_method": false}, "notes_on_the_results": {"notes": ["The polar starting structure relaxes into one that isn't polar, and so has nothing to reverse.", "The remaining notes are on the crystal's structure and ground state.", "The crystal's relaxation began in space group P1 with 42 atoms in the primitive cell, and ended within 0.03 Å of the higher symmetry of space group P-1."]}}